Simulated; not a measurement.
{"formula": "Na2BeB2O5", "space_group": "C2/c", "property": "point defect", "of": {"defect": "F on O's site", "site": ["O", "8f", 0.1697, 0.0888, 0.8722]}, "method": {"name": "r²SCAN supercell at one k-point, searched from several starting structures in PBEsol, corrected for its size, and set against HSE06's band edges", "program": "VASP 6.6.1, with our DFT code for the band edges and the permittivity, and pydefect 0.10.1 for the correction"}, "notes": ["The remaining notes are on the crystal's structure and ground state.", "The gap in r²SCAN is typically 20 to 30% too narrow, by our tests."], "caution": "Some of these results are doubtful; see the notes after them.", "values": {"host_band_gap_eV": 6.76, "stable_charges": [1, -1], "transition_levels": [{"charges": "+1/-1", "above_valence_band_eV": 4.95, "below_conduction_band_eV": 1.81}], "formation_energy_with_fermi_level_at_valence_band_top_eV": {"+1": -2.57, "0": 2.83, "-1": 7.33}, "formation_energy_with_fermi_level_in_mid_gap_eV": 0.81, "growth_for_these_energies": {"favours_the_defect": "most", "chemical_potentials_from_elements_at_0_K_eV": {"F": -4.91, "O": -4.33}, "in_equilibrium_with": ["solid BeO from the Materials Project", "solid B₆O from the Materials Project", "solid NaF from the Materials Project", "solid Na₃B₇O₁₂ from the Materials Project"]}, "capture_of_a_carrier": {"charge_before": -1, "captures": "hole", "zero_phonon_line_eV": 4.5, "relaxation_energy_eV": 2.08, "mean_phonon_energy_meV": 99, "huang_rhys_factor": null, "classical_barrier_to_nonradiative_capture_eV": 0.71, "emission_peak_if_radiative_eV": 2.43, "emission_width_at_300_K_eV": 1.09}}, "structure": {"cell": {"a": 5.782, "b": 8.143, "c": 8.868, "beta": 100.28}, "sites": [["Na", "8f", 0.0148, 0.1948, 0.0749], ["Be", "4e", 0, 0.7904, 0.25], ["B", "8f", 0.1652, 0.4928, 0.6768], ["O", "4e", 0, 0.4267, 0.25], ["O", "8f", 0.1559, 0.3277, 0.6588], ["O", "8f", 0.1697, 0.0888, 0.8722]], "relaxed_in": "r²SCAN", "starting_structure": "a measured one from the Crystallography Open Database"}, "ground_state": {"method": "r²SCAN", "program": "our DFT code", "energy_above_hull_meV_per_atom": 0, "magnetic_order": "none"}, "notes_on_the_results": {"notes": ["Charges from +1 to −1 were calculated, in a supercell of 80 atoms whose images lie 9.7 Å apart. There, at one mean-value k-point, away from Γ, VASP relaxed 14 defect structures with PBEsol, and then, with r²SCAN, the best at each charge that the defect held. A relaxation stops, often at its first step in the second functional, once it is predicted to gain under 4 meV more in the first or 8 meV in the second, and that gain is counted. One that runs out of steps may have up to 50 meV left. The size correction (after Kumagai and Oba) uses a static permittivity of 4.6 to 6.1 by axis. Of three sites it is on the one that is lowest at a charge of +1, by 0.12 and 0.92 eV in PBEsol. Its other charges were started only there, and on another site its levels may differ.", "Aligned by the mean electrostatic potential, HSE06's valence-band top lies 0.84 eV below r²SCAN's, and its conduction-band bottom 0.29 eV above r²SCAN's, whose gap is 5.63 eV with the supercell's settings. Unless it is said below, a deep level stays put while those edges move, so its depth changes by that edge's shift.", "The level (+1/−1) takes more than one electron at once (negative U), and there the charge 0 lies 0.45 eV higher.", "At a charge of +1, it has 1 B at 1.43 Å, where O had 1 B at 1.36 Å and 1 Be at 1.65 Å (of which 1 Be is now 2.16 Å away), and lies 0.3 Å off the site. At a charge of −1, it has 1 Be at 1.58 Å and 2 Na at 2.17 to 2.37 Å, where O had 1 B at 1.36 Å, 1 Be at 1.65 Å and 1 Na at 2.31 Å (of which 1 B is now 2.43 Å away), and lies 0.4 Å off the site, and one B atom has moved 1.2 Å away from the defect's site.", "At a charge of −1 the defect can capture a hole from the valence-band top, which frees 4.50 eV. The atoms then move, by 4.7 amu^½ Å in mass-weighted distance, and give 2.08 eV to phonons, so the emission peaks at 2.43 eV. Of that relaxation, 0.44 eV is the correction for the cell's size, mostly for the ions' polarisation beyond it. The motion and its forces are only those within the cell. By the forces that set off that motion, the phonons' mean energy is 99 meV, and so the Huang–Rhys factor is 21. That makes the band 1.07 eV wide at half its height in the cold, and 1.09 eV at 300 K. The two states' parabolas cross 0.71 eV up, which is the classical barrier to capture without light. Any error in HSE06's gap passes into these energies. This capture is at the level (0/−1), 4.50 eV above the valence-band top and 2.26 eV below the conduction-band bottom. That isn't among the levels above, since the state at a charge of 0 misses being stable by 0.45 eV where it comes nearest. In that state, with one unpaired electron and 49% of the atoms' spin on one B, it has 1 B at 1.66 Å, 1 Be at 1.76 Å and 1 Na at 2.30 Å, where O had 1 B at 1.36 Å, 1 Be at 1.65 Å and 1 Na at 2.31 Å. Stiff modes rule the phonons' mean energy, and far softer ones the atoms' motion, so that Huang–Rhys factor can't be trusted. The hole is taken from its band's edge, though by this method it first traps itself in this crystal, by 1.08 eV, which would lower the zero-phonon line by as much. In our tests in GaN, this method's emission peaks were 0.15 to 0.9 eV too low.", "F₂ and O₂ are taken as no richer than at 1000 K and 1 bar, and all else is at 0 K. With the Fermi level less than 2.57 eV above the valence-band top its energy is below zero, so it would form until it had pushed the Fermi level back.", "Only the nearest neighbours are listed, so longer bonds may be left out. HSE06 often makes so wide a gap too narrow, by a few tenths of an eV or, in the widest, by over 2 eV, so levels may lie further from one edge or both than is given, and one just inside the true gap may be missed. The edges' error also passes into the formation energies of charged states, and of those with a shallow or localised carrier."], "on_the_method": {"known_error": "Twenty donors' levels were 0.15 eV from measured ones on average, but the seven deeper than 0.1 eV were 0.4 off and the worst 1.4; formation energies were 0.5 eV off for Schottky and Frenkel pairs, nearly all in halides, and a like calculation of neutral oxygen vacancies was 0.8 eV off."}}, "run_times": {"this_property": ["Our DFT code, r²SCAN single point (20 atoms, 42 k-points): 16 s on 4 vCPUs (Intel Xeon).", "Our DFT code, HSE06 single point with band energies (20 atoms, 30 k-points, bands at 2 k-points): 78 s on 16 vCPUs (Intel Xeon).", "Our DFT code, r²SCAN single point with band energies (20 atoms, 108 k-points, bands at 4 k-points): 22 s on 4 vCPUs (Intel Xeon).", "Our DFT code, r²SCAN DFPT Γ-point phonons, permittivity and Born charges with their ground state (20 atoms, 42 k-points, further k-points of its own for the field's response): 41 s on 16 vCPUs (Intel Xeon).", "pydefect, finite-size charge corrections, 14 runs: 1 to 3 s each on 4 vCPUs (AMD EPYC), summing to 27 s.", "Its runs, timed or not, include those on the perfect crystal, and any on an element, but not those behind its hull of competing phases."]}}